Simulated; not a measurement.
{"material": "rutile TiO₂ with 1 Lu for Ti and 1 interstitial H in 16 formula units, in the lowest arrangement found, stress-free", "wanted": "its energy against competing phases", "series": ["rutile TiO₂ with 1 M for Ti and 1 interstitial H in 16 formula units, in the lowest arrangement found, stress-free: M changes", "rutile TiO₂ with n times 1 Lu for Ti and 1 interstitial H, in the lowest arrangement found, stress-free: the share changes", "rutile TiO₂ with 1 Lu for Ti in 16 formula units, made neutral, in the lowest arrangement found, stress-free: what makes it neutral changes"], "method": "Plane-wave PAW DFT in VASP 6.6.1 (a patched build, r10), at 0 K and without spin, in a neutral periodic cell, Ti₁₅LuHO₃₂. It has a cutoff of 600 eV, mostly the GW potentials, a correction for Pulay stress, and 8 k-points, moved a quarter of a step off Γ. The 4f shell of Lu is held in the core. The learned potential PET-MAD relaxed all 10 distinct arrangements of the added and missing atoms. It then searched for distortions from 214 shaken starts, and PBEsol relaxed its lowest 6 minima and went on from the lowest. The arrangements had two searches, of which the second and longer favoured symmetric ones, and replaced the first only if PBEsol put it 3 meV per formula unit lower. Each functional relaxed the atoms and the lattice itself, and went on downhill wherever a vibration at Γ was unstable, alone or with a strain, whose stiffness was taken from the learned potential. So only distortions with this cell's period were tried. Each other phase has its own search and relaxations, in a cell and on a k-mesh of its own. HSE06's energies are for the r²SCAN+rVV10 structures, as PBEsol's on a fine k-mesh plus the hybrid's change from it on a coarse one.", "definitions": "A formula unit is that of the undoped host, TiO₂, with its share of any added or missing atoms. Energies have no zero-point or thermal part, and no surfaces. A cell's framework is the bonds of the cations on Ti's sites, up to 1.3 times each one's mean length. The cell counts as its phase while it keeps most of the ideal framework's bonds, gains few others, and keeps roughly its shape, so it may be tilted, distorted, or rebuilt around a dopant. Coordinations are Hoppe's effective ones.", "known_errors": ["Against measurements, where the first method is judged by marks that were set beforehand.", "The enthalpy from undoped rutile to anatase, brookite and α-PbO₂-type TiO₂, in r²SCAN+rVV10, PBEsol, the LDA and HSE06: 3 changes are off by 169%, 287%, 240% and 305% of their mean size (mark 50%); the sign is right in 0, 0, 0 and 0 of 3 (mark 100%). That misses.", "Every method here puts undoped anatase, brookite and α-PbO₂-type TiO₂ below rutile, though all three are measured to lie above it.", "In four cases, finer k-meshes moved these energies by up to 1.5 meV per formula unit (6% of that difference), and HSE06's by up to 4 meV (1% of that one).", "A doped cell is one arrangement, and not an average over them. So the arrangement, and the cell's shape, can decide the sign of a change, and of a trend with the share.", "The learned potential slightly favours polar forms. Of the first 135 cells that were searched again from another seed, two ended lower, by 1 and 4 meV per formula unit. "], "the anatase phase's energy over the rutile one's, in meV per formula unit": {"r²SCAN+rVV10": 8.2, "PBEsol": -49.6, "LDA": -22.3, "HSE06": -79.8, "methods_agree_on_the_sign": "no"}, "changes": {"from": "rutile TiO₂, stress-free", "the anatase phase's energy over the rutile one's, in meV per formula unit": {"r²SCAN+rVV10": 12.5, "PBEsol": 13.2, "LDA": 12.3, "HSE06": 11.5, "methods_agree_on_the_sign": "yes"}}, "each_phase_in_r²SCAN+rVV10": {"rutile": {"space_group": "P1", "a_b_c_A": [4.58, 4.653, 2.982], "volume_per_formula_unit_A3": 31.77, "mean_bond_A_and_coordination": {"Ti": [1.951, 5.8], "Lu": [2.142, 6.0], "H": [0.98, 1.0]}, "framework's_bonds": {"ideal": 96, "lost": 0, "new": 0}, "largest_shift_from_an_ideal_site_A": 0.23, "HSE06_gap_eV": 3.49}, "anatase": {"space_group": "Pm", "a_b_c_A": [3.793, 3.796, 9.661], "volume_per_formula_unit_A3": 34.77, "mean_bond_A_and_coordination": {"Ti": [1.945, 5.9], "Lu": [2.128, 5.9], "H": [0.974, 1.0]}, "framework's_bonds": {"ideal": 96, "lost": 0, "new": 0}, "largest_shift_from_an_ideal_site_A": 0.51, "HSE06_gap_eV": 3.73}}, "run_times": ["a search with the learned potential PET-MAD, 2 runs (49 atoms): 315 to 383 s each on 16 vCPUs (AMD EPYC).", "a search with the learned potential PET-MAD, 2 runs (49 atoms): 347 to 516 s each on 32 vCPUs (AMD EPYC).", "PBEsol relaxation in VASP, 12 runs (49 atoms): 279 to 1,299 s each on 32 vCPUs (AMD EPYC, Intel Xeon).", "PBEsol forces on displaced atoms in VASP, 32 runs (49 atoms): 1,237 to 3,037 s each on 32 vCPUs (AMD EPYC, Intel Xeon).", "r²SCAN+rVV10 relaxation in VASP, 4 runs (49 atoms): 807 to 2,147 s each on 32 vCPUs (AMD EPYC, Intel Xeon).", "PBEsol permittivity and Born charges by perturbation theory in VASP, 3 runs (49 atoms): 3,535 to 3,919 s each on 32 vCPUs (AMD EPYC, Intel Xeon).", "r²SCAN+rVV10 forces on displaced atoms in VASP, 17 runs (49 atoms): 1,096 to 2,236 s each on 32 vCPUs (AMD EPYC, Intel Xeon).", "r²SCAN+rVV10 relaxation under constant forces in VASP, 7 runs (49 atoms): 1,751 to 2,850 s each on 32 vCPUs (AMD EPYC, Intel Xeon).", "r²SCAN+rVV10 levels on a fine mesh in VASP (49 atoms): 1,360 s on 32 vCPUs (AMD EPYC).", "PBEsol relaxation under constant forces in VASP, 5 runs (49 atoms): 210 to 1,329 s each on 32 vCPUs (AMD EPYC, Intel Xeon).", "PBEsol levels on a fine mesh in VASP, 3 runs (49 atoms): 791 to 1,021 s each on 32 vCPUs (AMD EPYC, Intel Xeon).", "LDA relaxation in VASP, 2 runs (49 atoms): 479 to 751 s each on 32 vCPUs (AMD EPYC, Intel Xeon).", "LDA forces on displaced atoms in VASP, 10 runs (49 atoms): 362 to 1,902 s each on 32 vCPUs (AMD EPYC, Intel Xeon).", "LDA permittivity and Born charges by perturbation theory in VASP (49 atoms): 4,017 s on 32 vCPUs (AMD EPYC).", "LDA relaxation under constant forces in VASP, 2 runs (49 atoms): 719 to 1,182 s each on 32 vCPUs (AMD EPYC, Intel Xeon).", "LDA levels on a fine mesh in VASP (49 atoms): 840 s on 32 vCPUs (AMD EPYC).", "HSE06 single point in VASP, 2 runs (49 atoms): 1,306 to 1,748 s each on 32 vCPUs (AMD EPYC).", "dielectric-dependent hybrid single point in VASP (49 atoms): 2,220 s on 32 vCPUs (AMD EPYC)."]}